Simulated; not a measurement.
{"formula": "LaGaO3", "space_group": "Pnma", "property": "how the gap and the moments change with volume and pressure", "method": {"name": "a calculation under pressure, starting from the crystal as relaxed in PBE", "program": "our DFT code", "run_in": "PBE", "as_run": ["Our DFT code calculated the response to pressure, in PBE."], "in_general": "The crystal is held at 2% less and more volume, or 1% if its gap is narrow, with its shape and atoms relaxed, in the ground state's own method and magnetic order. The gap is that method's own, and not a hybrid's. No slope counts where the two sides differ widely, as when another band edge or spin state takes over. Our DFT code or VASP gives each cell's forces, stress, moments and levels. Our DFT code relaxes the atoms, and our own scripts do so for VASP, whose stress they correct for its cutoff. They also choose the cells and take differences."}, "notes": ["Our DFT code calculated the response to pressure, in PBE."], "values": {"gap's_slope_with_the_logarithm_of_the_volume_in_eV": -9.87, "gap's_slope_with_pressure_in_meV_per_GPa": 64.4, "least_direct_gap's_slope_with_the_logarithm_of_the_volume_in_eV": -10.01, "growth_of_the_moments_for_1%_more_volume_in_%": null, "bulk_modulus_under_hydrostatic_pressure_in_GPa": 153}, "structure": {"cell": {"a": 5.586, "b": 7.879, "c": 5.56}, "sites": [["La", "4c", 0.0329, 0.25, 0.4923], ["Ga", "4a", 0, 0, 0], ["O", "4c", -0.0151, 0.25, 0.9237], ["O", "8d", 0.2159, 0.5411, 0.7169]], "relaxed_in": "PBE", "starting_structure": "a measured one from the Crystallography Open Database"}, "notes_on_the_results": {"notes": ["Under pressure: with 2% less and more volume (steps of 0.02 in ln V), and the shape and atoms relaxed, the pressure changes by +3.21 and −2.92 GPa, which is a bulk modulus of 153 GPa. Each 1% of volume changes a by 0.44%, b by 0.33% and c by 0.23%.", "The PBE gap changes by +200 meV when squeezed and by −194 meV when stretched, so dE/d ln V is −9.87 eV and dE/dP is 64.4 meV per GPa.", "The least direct gap changes by +203 meV when squeezed and by −197 meV when stretched, so its dE/d ln V is −10.01 eV and its dE/dP is 65.4 meV per GPa."]}, "run_times": {"this_calculation": ["Our DFT code, PBE relaxation in a fixed cell, 6 runs (20 atoms, 150 k-points): from 4 s (1 step) to 40 s (5 steps) on 16 vCPUs (AMD EPYC), summing to 1.8 min.", "Our DFT code, PBE single point with band energies, 3 runs (20 atoms, 36 k-points): from 11 s (bands at 45 k-points) to 25 s (bands at 48 k-points) on 4 vCPUs, summing to 58 s.", "Together these used 32 vCPU-minutes."]}}